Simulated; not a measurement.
{"formula": "RbInBr6", "space_group": "P1", "property": "Bader charges", "method": {"name": "r²SCAN+rVV10, with Bader's analysis of the density", "program": "our DFT code", "known_error": "In our tests on over 100 crystals, our DFT code's and VASP's mean charges of an element differed by 0.01 e in the median, and by about 0.3 e at most, in perchlorates, where our DFT code's match a calculation with all the electrons."}, "notes": ["Sites are numbered by element in the order of the structure's list, and are given only where an element's atoms differ by 0.05 e or more.", "A Bader charge is not an oxidation state: in a salt it's usually smaller, and in an alloy it also counts how the atoms share the space.", "Our own script averages the atoms' charges, and gives any maximum of the density on a bond between two like atoms of a non-metal or metalloid to those atoms.", "The remaining notes are on the crystal's structure and ground state.", "The gap of a halide in r²SCAN+rVV10 is typically 25 to 35% too narrow, by our tests."], "caution": "The crystal's structure or ground state is in some doubt; see the notes after the results.", "values": {"mean_charges_e": {"Rb": 0.87, "In": 1.45, "Br": -0.39}, "charges_of_unlike_sites_e": {"Br1": -0.48, "Br2": -0.12, "Br3": -0.58, "Br4": -0.13, "Br5": -0.57, "Br6": -0.46}, "mean_basin_volumes_Å3": {"Rb": 30.1, "In": 18.7, "Br": 38.5}}, "structure": {"cell": {"a": 5.562, "b": 6.77, "c": 8.461, "alpha": 93.93, "beta": 73.07, "gamma": 71.31}, "sites": [["Rb", "1a", 0, 0, 0], ["In", "1a", -0.0369, 0.1564, 0.5089], ["Br", "1a", 0.0873, 0.3529, 0.7205], ["Br", "1a", 0.1015, 0.4984, 0.1534], ["Br", "1a", 0.3849, 0.9462, 0.2663], ["Br", "1a", 0.5221, 0.4718, 0.9533], ["Br", "1a", 0.7776, 0.9003, 0.6569], ["Br", "1a", 0.6404, 0.4134, 0.3962]], "relaxed_in": "r²SCAN+rVV10", "starting_structure": "a calculated one from the Open Quantum Materials Database"}, "ground_state": {"method": "r²SCAN+rVV10", "program": "our DFT code", "energy_above_hull_meV_per_atom": 44, "magnetic_order": "none"}, "notes_on_the_results": {"notes": ["The remaining notes are on the crystal's structure and ground state.", "The crystal's relaxation moved far from the starting structure."]}, "run_times": {"this_property": ["Our DFT code, r²SCAN+rVV10 single point with Bader charges (8 atoms, 140 k-points): 7 s on 16 vCPUs (AMD EPYC)."]}}